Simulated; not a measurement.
{"formula": "ZrRhP", "space_group": "Pnma", "property": "relaxed structure and formation energy", "method": {"name": "r²SCAN", "program": "dft", "known_error": "On compounds other than oxides and halides in our tests, it missed measured formation enthalpies by 0.06 eV per atom and volumes by 1.6% on average. Its competing phases and elements may have used any of our builds. Put on one zero, their energies agreed within 0.13 meV per atom in nine of ten, but about one magnetic run in fifty ended in another state."}, "notes": ["A learned potential took the relaxation's first steps, and DFT finished it. No distortion of lower symmetry was looked for, except any that an order of spins or orbitals brings, so the crystal may be unstable against one.", "The hull is built from a list of measured and predicted phases of these elements, in the same method. Most of those were relaxed by a learned potential and then loosely by DFT, which in a few left the potential's cell as it was.", "In our tests the cohesive energies of 22 transition metals missed by 0.4 eV per atom on average, and a compound carries its elements' errors in proportion.", "The formation energy is relative to ω-Zr (lower in r²SCAN than its usual form), fcc Rh and black P (measured enthalpies usually start from red P or else from white P, which lies higher).", "Our list of phases has no other structure of this formula, so none was compared."], "caution": "Some of these results are doubtful; see the notes after them.", "structure": {"cell": {"a": 6.517, "b": 3.799, "c": 7.407}, "sites": [["Zr", "4c", 0.0267, 0.25, 0.1807], ["Rh", "4c", 0.1436, 0.25, 0.5626], ["P", "4c", 0.2605, 0.25, 0.878]], "relaxed_in": "r²SCAN", "before_relaxation": {"source": "a calculated one from the Materials Project", "space_group": "Pnma", "cell": {"a": 6.521, "b": 3.799, "c": 7.408}, "sites": [["Zr", "4c", 0.0264, 0.25, 0.1805], ["Rh", "4c", 0.144, 0.25, 0.5625], ["P", "4c", 0.2607, 0.25, 0.8778]]}}, "values": {"formation_energy_eV_per_atom": -1.395, "energy_above_hull_meV_per_atom": 0, "cohesive_energy_eV_per_atom": 6.23, "band_gap_eV": 0.0, "states_at_fermi_level_per_eV_per_atom": 0.08, "unenhanced_sommerfeld_coefficient_mJ_per_K2_per_mol_of_atoms": 0.18, "density_g_per_cm3": 8.15, "volume_Å3_per_atom": 15.28, "magnetic_order": "none", "dimensions_of_bonding": 3, "is_polar": false, "nearest_neighbours_Å": {"Rh–P": 2.42, "Zr–P": 2.7}, "neighbours": {"Zr": "5 P (2 at 2.70, 1 at 2.71 and 2 at 2.77 Å), 6 Rh at 2.91 to 3.08 Å and 4 Zr (2 at 3.30 and 2 at 3.42 Å) [1 more P at 3.70 Å]", "Rh": "4 P (2 at 2.42, 1 at 2.46 and 1 at 2.54 Å), 2 Rh at 2.82 Å and 6 Zr at 2.91 to 3.08 Å [RhP₄ tetrahedron, angles 98 to 117°]", "P": "4 Rh (2 at 2.42, 1 at 2.46 and 1 at 2.54 Å) and 5 Zr (2 at 2.70, 1 at 2.71 and 2 at 2.77 Å)"}, "lowest_mixture_of_other_formulas": [{"formula": "ZrP", "space_group": "P6_3/mmc", "share_of_atoms": 0.518, "formation_energy_eV_per_atom": -1.557, "structure_is_from": "the Materials Project"}, {"formula": "Zr4Rh12P", "space_group": "Im-3m", "share_of_atoms": 0.315, "formation_energy_eV_per_atom": -0.826, "structure_is_by_analogy": true}, {"formula": "Rh2P", "space_group": "Fm-3m", "share_of_atoms": 0.167, "formation_energy_eV_per_atom": -0.844, "structure_is_from": "the Materials Project"}], "energy_above_that_mixture_meV_per_atom": -187}, "notes_on_the_results": {"notes": ["The states at the Fermi level are averaged over about 0.1 eV. Its bands overlap so little that this average may be what gives it most of them, so they and the Sommerfeld coefficient are only rough.", "Through its 5 P, Zr shares edges with 6 Zr and 6 Rh, and corners with 8 Zr (Zr–P–Zr 136 to 138°) and 8 Rh. Through its 4 P, Rh shares edges with 6 Zr and 2 Rh, and corners with 8 Zr and 8 Rh (Rh–P–Rh 103 to 128°).", "The relaxed crystal is itself among the listed phases, one from the Materials Project, and the Materials Project or the COD lists a sample in its space group.", "No lower state came from starting with parallel spins.", "It has no gap, as the valence and conduction bands overlap, by at least 0.17 eV.", "Its bands, in r²SCAN, touch or overlap only slightly, and that functional can close a real gap."]}, "run_times": {"relaxation_and_ground_state": ["r²SCAN single point, 4 runs (12 atoms): from 10 s (168 k-points, light settings) to 15 s (168 k-points, spin-polarised, light settings) on 4 vCPUs (AMD EPYC), summing to 51 s.", "r²SCAN single point (12 atoms, 500 k-points): 8 s on 16 vCPUs (AMD EPYC).", "r²SCAN relaxation (12 atoms, 224 k-points, 6 steps): 11 s on 16 vCPUs (AMD EPYC).", "r²SCAN single point with band energies, 2 runs (12 atoms, 270 k-points): 11 s (bands at 222 k-points) and 25 s (bands at 694 k-points) on 16 vCPUs (AMD EPYC).", "r²SCAN single point with band energies, 2 runs (12 atoms, 270 k-points): 15 s (bands at 39 k-points) and 15 s (bands at 17 k-points) on 4 vCPUs (AMD EPYC).", "Together these used 20 vCPU-minutes."]}}